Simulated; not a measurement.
{"formula": "Mg3(PO4)2", "space_group": "P2_1/c", "property": "relaxed structure and ground state", "method": {"name": "r²SCAN+D4", "program": "dft", "in_general": "The crystal is relaxed with density functional theory in a plane-wave PAW code, using r²SCAN+D4, with spin. That is r²SCAN, a meta-GGA functional, with the D4 correction for dispersion forces. DFT starts from a learned potential's guess (PET-MAD or PET-OMat) where that lies near the starting structure, and from the starting structure too where the guess goes far. A few collinear magnetic orders are tried wherever a moment survives, and the relaxation keeps the starting symmetry unless such an order lowers it. All this is at 0 K, for perfectly ordered crystals, without zero-point energy, spin–orbit coupling or a Hubbard U. D4 adds an attraction between pairs of atoms, whose strength goes by their elements, their numbers of neighbours and their estimated charges, and a term for triples. For many elements the pairs' strength can change abruptly with the number of neighbours, which put steps of up to 40 meV per atom in the energies of their measured crystals as we scaled the cells. Such steps turned up with Be, Na, Mg, K, Ca, Cr, Mn, Fe, Co, Ni, Rb, Sr, Tc, Ru, Pd, In, Sn, Cs, Ba, Eu, Re, Os, Tl and Pb, though seldom with some of them. Smaller ones, of up to about 7 meV per atom, also turned up with some of the other elements, most often Mo and W."}, "notes": ["The dispersion term of r²SCAN+D4 can change abruptly with an atom's number of neighbours. As we scaled measured crystals' cells, this put steps of up to 29 meV per atom in the energies of some with Mg. We didn't check this crystal or its elements' references for such a step. One could make its cell and energy wrong."], "values": {"volume_Å3_per_atom": 12.03, "density_g_per_cm3": 2.79, "formation_energy_eV_per_atom": -2.898, "band_gap_eV": 6.0, "least_direct_gap_eV": 6.03, "magnetic_order": "none"}, "structure": {"cell": {"a": 5.077, "b": 8.169, "c": 8.815, "beta": 121.15}, "sites": [["Mg", "2a", 0, 0, 0], ["Mg", "4e", 0.0098, 0.1431, 0.6074], ["P", "4e", 0.3392, 0.6955, 0.3025], ["O", "4e", 0.1851, 0.6343, 0.7408], ["O", "4e", 0.1939, 0.575, 0.1458], ["O", "4e", 0.2639, 0.645, 0.4438], ["O", "4e", 0.3137, 0.1991, 0.1218]], "relaxed_in": "r²SCAN+D4", "starting_structure": "a measured one from the Crystallography Open Database", "before_relaxation": {"space_group": "P2_1/c", "cell": {"a": 5.071, "b": 8.282, "c": 8.832, "beta": 120.93}, "sites": [["Mg", "2a", 0, 0, 0], ["Mg", "4e", 0.0175, 0.1432, 0.6095], ["P", "4e", 0.3359, 0.6946, 0.3004], ["O", "4e", 0.1878, 0.6371, 0.7408], ["O", "4e", 0.1914, 0.5759, 0.1455], ["O", "4e", 0.2599, 0.6446, 0.4411], ["O", "4e", 0.3226, 0.1995, 0.1262]]}}, "measured": ["Measured at 296 K: a = 5.071 Å, b = 8.282 Å, c = 8.832 Å and β = 120.93° (Hong et al., Acta Crystallographica C, 2010; COD 2017953). The relaxed volume is 1.7% smaller. In the measured cell, the relaxed fractional coordinates put every atom within 0.05 Å of its measured place."], "notes_on_the_results": {"notes": ["Relaxed Mg₃(PO₄)₂: space group P2_1/c, 26 atoms in the primitive cell, 12.03 Å³ per atom, 2.79 g/cm³", "Neighbours: Mg1 has 6 O (2 at 2.03, 2 at 2.13 and 2 at 2.14 Å) [MgO₆ octahedron, angles 81 to 99°]. Mg2 has 5 O at 1.96 to 2.12 Å. P has 4 O (1 at 1.53, 2 at 1.54 and 1 at 1.55 Å). O1, O2, O3 and O4 have 1 P at 1.53 to 1.55 Å and 2 Mg at 1.96 to 2.14 Å. The shortest Mg–Mg distance is 2.98 Å.", "Formation energy: −2.898 eV per atom, from hcp Mg (space group P6_3/mmc), black P (space group Cmce; measured enthalpies usually start from red P or else from white P, which lies higher) and O₂ molecules.", "Magnetism: no moments survive from a start with parallel spins.", "Band gap (r²SCAN+D4): 6.00 eV, indirect, from a point near k = (0, 0, 0.33) to Γ. At their nearest, the two edges' k-points lie 0.28 Å⁻¹ apart. The least direct gap is 6.03 eV, at Γ. Here k is in the reciprocal axes of the conventional cell."]}, "run_times": {"this_calculation": ["r²SCAN+D4 single point, 2 runs (26 atoms): 6 s (144 k-points) and 19 s (36 k-points, spin-polarised) on 16 vCPUs.", "r²SCAN+D4 relaxation (26 atoms, 36 k-points, 6 steps): 9 s on 16 vCPUs (AMD EPYC).", "r²SCAN+D4 single point with band energies, 2 runs (26 atoms, 36 k-points): 6 s (bands at 21 k-points) and 9 s (bands at 112 k-points) on 16 vCPUs (AMD EPYC).", "Together these used 13 vCPU-minutes."]}}